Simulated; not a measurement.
{"material": "amorphous Zr₅₀N₃₅Ta₁₀B₅", "nominal_atomic_percent": {"B": 5.0, "N": 35.0, "Ta": 10.0, "Zr": 50.0}, "how_its_cells_were_made": "The learned potential PET-MAD-S 1.6 cooled 6 melts of about 100 atoms (starting temperature 4400 to 4500 K) at 120 to 370 K/ps, with its pressure corrected to DFT's, to 45% of their starting temperature, and then to 300 K in a few ps. VASP, in r²SCAN at one k-point, without spin, then relaxed each glass's atoms and volume at 0 K. Springs keep nitrogen atoms from pairing while a cell is hot, so a real melt might lose that nitrogen as gas. So fast a quench leaves more disorder than a real glass has, and the composition may really crystallise or unmix.", "cell": "Number 4 of 6. One cell's values scatter about the glass's.", "atoms_in_the_cell": {"B": 5, "N": 35, "Ta": 10, "Zr": 50}, "structure": {"method": "A learned potential's quench, relaxed in r²SCAN by VASP.", "cubic_cell_side_angstrom": 11.543, "positions_angstrom": {"B": [[0.75, 3.82, 1.53], [9.85, 7.36, 10.12], [5.93, 9.62, 7.96], [9.06, 7.19, 6.5], [9.53, 5.5, 6.21]], "N": [[2.1, 9.14, 0.77], [9.3, 0.07, 6.84], [4.08, 4.84, 4.14], [8.47, 4.96, 0.09], [3.21, 11.28, 2.93], [4.03, 1.13, 8.24], [10.87, 0.13, 10.83], [3.39, 6.32, 0.87], [9.71, 4.67, 3.47], [3.82, 7.1, 8.96], [3.15, 10.46, 6.05], [2.21, 8.39, 4.0], [6.48, 2.68, 3.7], [2.66, 4.16, 9.21], [0.88, 5.65, 4.56], [6.06, 10.5, 4.63], [9.74, 1.75, 1.22], [8.33, 1.63, 8.99], [9.23, 1.59, 4.21], [6.63, 8.7, 0.66], [8.74, 10.72, 2.89], [7.18, 3.43, 6.73], [11.03, 2.33, 7.46], [6.93, 2.86, 0.96], [0.76, 2.47, 4.57], [1.71, 7.63, 6.78], [4.82, 7.63, 5.52], [0.23, 7.95, 2.44], [6.6, 9.83, 9.29], [4.0, 3.21, 0.43], [6.0, 5.37, 2.04], [4.14, 1.69, 5.3], [6.2, 11.4, 1.64], [6.56, 6.45, 8.57], [3.5, 0.34, 11.34]], "Ta": [[7.71, 11.26, 8.14], [8.0, 5.57, 9.74], [8.78, 6.52, 4.29], [5.72, 6.25, 4.09], [10.25, 6.08, 8.26], [2.35, 7.5, 2.12], [11.4, 6.92, 5.82], [9.99, 9.81, 10.38], [11.47, 2.1, 0.01], [11.22, 5.97, 2.76]], "Zr": [[4.13, 10.22, 1.13], [1.4, 10.89, 10.97], [3.34, 2.2, 10.04], [1.79, 5.99, 8.28], [10.18, 11.19, 1.37], [5.24, 7.22, 1.43], [2.39, 4.68, 0.01], [5.5, 1.36, 0.34], [8.1, 11.43, 5.0], [10.4, 0.73, 8.79], [4.61, 11.02, 9.56], [6.78, 8.7, 5.78], [2.59, 1.62, 1.46], [10.68, 5.09, 11.26], [2.06, 11.54, 7.71], [2.87, 6.51, 5.16], [8.1, 8.25, 8.59], [7.96, 4.54, 2.05], [4.91, 3.62, 2.48], [3.79, 8.52, 7.35], [2.91, 7.83, 10.75], [8.56, 2.58, 10.95], [4.11, 9.37, 4.19], [2.02, 4.02, 3.62], [9.9, 9.54, 6.63], [8.45, 7.41, 0.54], [5.13, 0.72, 3.53], [3.15, 2.82, 7.18], [0.63, 3.29, 8.97], [9.06, 3.37, 7.82], [1.31, 10.08, 2.56], [5.01, 11.52, 6.52], [0.04, 8.04, 0.24], [8.37, 3.51, 4.83], [5.37, 3.41, 5.47], [7.25, 10.46, 11.21], [5.72, 7.94, 10.07], [6.2, 2.32, 8.45], [7.2, 5.68, 6.73], [10.79, 1.17, 5.67], [0.0, 4.07, 5.98], [1.31, 9.46, 5.6], [2.3, 0.9, 4.67], [10.69, 2.8, 2.9], [4.69, 5.21, 8.7], [7.88, 1.37, 2.34], [0.41, 8.66, 8.59], [5.88, 4.41, 11.4], [10.1, 8.91, 3.42], [6.95, 9.65, 2.72]]}}, "density": {"method": "The volume that VASP's r²SCAN gave after the learned potential's quench.", "known_error": "Against 31 measured amorphous metals it was 3% high on average, and its root-mean-square error in a change was 9%.", "g_per_cm3": 7.47}, "resistivity": {"method": "Calculated by the Kubo–Greenwood formula, in r²SCAN without spin, by our plane-wave PAW DFT code, at 500 eV on a shifted 3×3×3 mesh. The formula's delta function is broadened to a half-width of 0.1 eV at 1/e of its height. The conductivity is averaged over the axes. The structure is VASP's relaxed one, with no thermal motion, so the temperature enters only by the Fermi function. Spin–orbit coupling, localisation beyond the cell, and a real sample's impurities, voids and surfaces are left out.", "known_error": "It narrowly missed our bar on 93 measured amorphous metals with under 40% of Mn, Fe and Co. It was about 10% low on average, and the root-mean-square error of the logarithm was 26% (32% among films), against 53% for one constant. By a split made afterwards, the 71 that are based on transition metals give 21% against 28%, with 83% of clearly different pairs in the right order, where our bar is 85%. All ten that measure over 300 µΩ cm came out at 0.4 to 0.7 of that. Only one of the 93 held nitrogen, and none was a boride or phosphide of an early transition metal.", "cautions": ["Some of these results are doubtful; see the notes after them."], "at_300_k_microohm_cm": 286.0, "at_other_broadenings_microohm_cm": {"0.05 eV": 298.0, "0.2 eV": 265.0, "0.4 eV": 243.0}, "notes_on_the_results": {"cautions": ["In this cell, Bragg reflections are stronger than in most of our glasses, and such partial order can lower the resistivity.", "The ten checked alloys that were calculated at over 200 µΩ cm came out at 0.5 to 1.4 of their measured values, and mostly too low."]}}, "density_of_states": {"method": "Our sums over the same levels, in r²SCAN without spin, by our plane-wave PAW DFT code, each broadened by exp(−x²/s²) with s = 0.15 eV, and counting both spins.", "known_error": "It wasn't checked against measurements. A measured Sommerfeld coefficient is larger than the bare one, by the electrons' coupling to vibrations and spins.", "at_the_fermi_level_per_ev_and_atom": 0.44}, "run_times": ["r²SCAN ground state and Kubo–Greenwood sums in our DFT code (100 atoms): 176 s on 16 vCPUs (AMD EPYC)."]}